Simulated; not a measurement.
{"formula": "Sr4Ti3IrO12", "space_group": "P4/m", "property": "orbital make-up of the electronic states", "method": {"name": "r²SCAN, with Löwdin's projections of the states", "program": "our DFT code", "known_error": "In our tests on 61 crystals, our DFT code and VASP agreed within 0.05 eV on a centre and 1 point on a share nine times in ten, but another choice of orbitals often changes a share by 10 to 60% of itself, and typically moves a centre by 0.1 eV, or by 0.3 for an early metal's d and 0.7 for a metal's p."}, "notes": ["Our DFT code projects the states on free atoms' orbitals, made orthogonal by Löwdin's method, and our own script averages over energy, so counts and shares are approximate.", "A shell's centre is the mean energy of the middle 80% of its filled states, over all its element's atoms, and its marks are the means around their 10% and 90% points. Its count includes its share of the bonds, so a formally empty shell has one too.", "What a shell has below the lowest energy that is counted, as in the 2s bands of N, O and F, is left out, so its count can be short.", "Energies are from the valence-band top, and states are counted down to −12 eV. A shell may have gaps between its marks, so its centre is a mean and needn't be a level. Weight in a distant band can pull a mark far out, and the centre too.", "The shares of the highest filled and the lowest empty state are means over any states that are degenerate with them. Those within 0.3 eV can differ, since a flatter band nearby can outweigh that state.", "The rest of the states lies in shells that aren't named, such as most elements' outer s, or in no orbital, as between the atoms. Most metals' empty p shells aren't projected on, so their neighbours' counts and shares take in part of that weight.", "The empty d shell of Sr is projected on for the shares, and not for the counts.", "The d shell of Sr is wide enough to take in part of the neighbours' states, so its weight in the filled states can be too high.", "These states are calculated without spin–orbit coupling, which would split Ir 5d, and could mix or swap the make-up of the band edges.", "The remaining notes are on the crystal's structure and ground state.", "The ground state's band edges weren't searched for again with spin–orbit coupling, so its gap with that may be too wide. The ground state's two gaps alone don't show whether spin–orbit coupling has inverted the bands.", "With spin–orbit coupling a gap in r²SCAN is usually too narrow, unless the bands are inverted, so it needn't be nearer the real one than the gap without.", "The magnetic orders were compared without spin–orbit coupling, which is strong on Ir, and can change which is lowest.", "r²SCAN can choose the wrong magnetic order, or give one to a crystal that really has none."], "caution": "The crystal's structure or ground state is in some doubt; see the notes after the results.", "structure": {"cell": {"a": 5.506, "c": 7.903}, "sites": [["Sr", "4i", 0, 0.5, 0.2444], ["Ti", "1a", 0, 0, 0], ["Ti", "1b", 0, 0, 0.5], ["Ti", "1c", 0.5, 0.5, 0], ["Ir", "1d", 0.5, 0.5, 0.5], ["O", "2g", 0, 0, 0.2496], ["O", "2h", 0.5, 0.5, 0.2441], ["O", "4j", 0.2306, 0.2676, 0], ["O", "4k", 0.2246, 0.7278, 0.5]], "relaxed_in": "r²SCAN", "starting_structure": "a calculated one from the Open Quantum Materials Database"}, "values": {"filled_shells": {"Ti 3d": {"electrons_per_atom": 2.0, "centre_eV": -4.31, "lower_mark_eV": -5.8, "upper_mark_eV": -2.1}, "Ir 5d": {"electrons_per_atom": 6.6, "centre_eV": -3.78, "lower_mark_eV": -6.8, "upper_mark_eV": -0.1}, "O 2p": {"electrons_per_atom": 5.1, "centre_eV": -3.5, "lower_mark_eV": -5.8, "upper_mark_eV": -1.6}}, "shares_within_0.3_eV_of_the_valence_band_top_percent": {"Ir 5d": 50, "O 2p": 41, "Ti 3d": 5, "Sr 4d": 2, "the rest": 2}, "shares_within_0.3_eV_of_the_conduction_band_bottom_percent": {"Ir 5d": 55, "O 2p": 38, "Ti 3d": 4, "Sr 4d": 2, "the rest": 2}, "shares_of_the_highest_filled_state_percent": {"Ir 5d": 50, "O 2p": 44, "Ti 3d": 3, "Sr 4d": 2, "the rest": 1}, "shares_of_the_lowest_empty_state_percent": {"Ir 5d": 55, "O 2p": 36, "Ti 3d": 6, "Sr 4d": 2, "the rest": 1}}, "ground_state": {"method": "r²SCAN", "program": "our DFT code", "energy_above_hull_meV_per_atom": 0, "magnetic_order": "antiferromagnetic"}, "notes_on_the_results": {"notes": ["The remaining notes are on the crystal's structure and ground state.", "The crystal's relaxation began in space group P-1 with 20 atoms in the primitive cell, and ended within 0.03 Å of the higher symmetry of space group P4/m.", "Without a U, the gap in r²SCAN of a compound with moments on an open d shell can be several times too narrow.", "Spin–orbit coupling takes the ground state's largest spin moment from 0.37 to 0.09 μB."]}, "run_times": {"this_property": ["Our DFT code, r²SCAN single point with density of states, 2 runs (40 atoms, 4×4×4 k-mesh, 7×7×7 k-mesh for the density of states, spin-polarised): 4.1 to 4.5 min each on 16 vCPUs (AMD EPYC).", "Of these, the runs added for the analysis of the shells (methods run: r²SCAN) used 65 vCPU-minutes.", "Of these, the runs added for the analysis of the band edges (methods run: r²SCAN) used 71 vCPU-minutes.", "A calculation may also rest on runs that weren't added for it."]}}